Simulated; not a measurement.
{"formula": "MgPdAuGa", "space_group": "F-43m", "property": "orbital make-up of the electronic states", "method": {"name": "r²SCAN, with Löwdin's projections of the states", "program": "our DFT code", "known_error": "In our tests on 61 crystals, our DFT code and VASP agreed within 0.05 eV on a centre and 1 point on a share nine times in ten, but another choice of orbitals often changes a share by 10 to 60% of itself, and typically moves a centre by 0.1 eV, or by 0.3 for an early metal's d and 0.7 for a metal's p."}, "notes": ["Our DFT code projects the states on free atoms' orbitals, made orthogonal by Löwdin's method, and our own script averages over energy, so counts and shares are approximate.", "A shell's centre is the mean energy of the middle 80% of its filled states, over all its element's atoms, and its marks are the means around their 10% and 90% points. Its count includes its share of the bonds, so a formally empty shell has one too.", "Energies are from the Fermi level, and states are counted down to −12 eV, or −17 for Ga 4s and Ga 4p. A shell may have gaps between its marks, so its centre is a mean and needn't be a level. Weight in a distant band can pull a mark far out, and the centre too.", "Densities of states are of both spins, and are converged to about 5%, except beside narrow peaks and in dips. Those at the Fermi level are averaged over about 0.1 eV, so beside a steep edge they take in its tail.", "The rest of the states lies in shells that aren't named, such as most elements' outer s, or in no orbital, as between the atoms. Most metals' empty p shells aren't projected on, so their neighbours' counts and shares take in part of that weight.", "These states are calculated without spin–orbit coupling, which would split Au 5d."], "structure": {"cell": {"a": 6.324}, "sites": [["Mg", "4a", 0, 0, 0], ["Pd", "4c", 0.25, 0.25, 0.25], ["Au", "4d", 0.75, 0.75, 0.75], ["Ga", "4b", 0.5, 0.5, 0.5]], "relaxed_in": "r²SCAN", "starting_structure": "a calculated one from the Alexandria database"}, "values": {"filled_shells": {"Pd 4d": {"electrons_per_atom": 9.5, "centre_eV": -3.2, "lower_mark_eV": -5.0, "upper_mark_eV": -1.8}, "Au 5d": {"electrons_per_atom": 9.7, "centre_eV": -5.44, "lower_mark_eV": -6.4, "upper_mark_eV": -3.6}, "Ga 4s": {"electrons_per_atom": 1.4, "centre_eV": -7.1, "lower_mark_eV": -9.4, "upper_mark_eV": -1.5}, "Ga 4p": {"electrons_per_atom": 2.8, "centre_eV": -3.72, "lower_mark_eV": -6.9, "upper_mark_eV": -0.6}}, "states_at_the_fermi_level_per_eV_per_atom": 0.29, "mean_states_per_eV_per_atom_in_ranges_from_the_fermi_level": {"−1.5 to 0 eV": 0.41, "−0.3 to 0 eV": 0.3, "0 to 0.3 eV": 0.28, "0 to 1.5 eV": 0.24}, "shares_at_the_fermi_level_percent": {"Ga 4p": 40, "Pd 4d": 19, "Ga 4s": 9, "Au 5d": 7, "the rest": 25}, "states_at_the_fermi_level_per_eV_per_atom_of_its_element": {"Pd 4d": 0.22, "Au 5d": 0.08, "Ga 4s": 0.11, "Ga 4p": 0.46}}, "ground_state": {"method": "r²SCAN", "program": "our DFT code", "energy_above_hull_meV_per_atom": 92, "magnetic_order": "none"}, "notes_on_the_results": {"notes": ["Within 1.5 eV of the Fermi level the density of states, per eV and atom and averaged over about 0.1 eV, is highest (0.63) at −1.35 eV. It stays above half of that from −1.53 to −0.28 eV, which reaches beyond those 1.5 eV. Within 1.5 eV of the Fermi level it is lowest (0.19) at +1.45 eV."]}, "run_times": {"this_property": ["Our DFT code, r²SCAN single point with density of states (4 atoms, 10×10×10 k-mesh, 18×18×18 k-mesh for the density of states): 31 s on 4 vCPUs (Intel Xeon)."]}}